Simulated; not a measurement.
{"formula": "TaNi2Se2S", "space_group": "P2_1/m", "property": "orbital make-up of the electronic states", "method": {"name": "r²SCAN+rVV10, with Löwdin's projections of the states", "program": "our DFT code", "known_error": "In our tests on 61 crystals, our DFT code and VASP agreed within 0.05 eV on a centre and 1 point on a share nine times in ten, but another choice of orbitals often changes a share by 10 to 60% of itself, and typically moves a centre by 0.1 eV, or by 0.3 for an early metal's d and 0.7 for a metal's p."}, "notes": ["Our DFT code projects the states on free atoms' orbitals, made orthogonal by Löwdin's method, and our own script averages over energy, so counts and shares are approximate.", "A shell's centre is the mean energy of the middle 80% of its filled states, over all its element's atoms, and its marks are the means around their 10% and 90% points. Its count includes its share of the bonds, so a formally empty shell has one too.", "Energies are from the Fermi level, and states are counted down to −12 eV, or −17 for Ta 5d, Se 4p and S 3p. A shell may have gaps between its marks, so its centre is a mean and needn't be a level. Weight in a distant band can pull a mark far out, and the centre too.", "Densities of states are of both spins, and are converged to about 5%, except beside narrow peaks and in dips. Those at the Fermi level are averaged over about 0.1 eV, so beside a steep edge they take in its tail.", "The rest of the states lies in shells that aren't named, such as most elements' outer s, or in no orbital, as between the atoms. Most metals' empty p shells aren't projected on, so their neighbours' counts and shares take in part of that weight.", "These states are calculated without spin–orbit coupling, which would split Se 4p and Ta 5d."], "values": {"filled_shells": {"Ni 3d": {"electrons_per_atom": 8.8, "centre_eV": -1.92, "lower_mark_eV": -4.2, "upper_mark_eV": -0.5}, "Ta 5d": {"electrons_per_atom": 4.0, "centre_eV": -3.48, "lower_mark_eV": null, "upper_mark_eV": -0.7}, "Se 4p": {"electrons_per_atom": 4.4, "centre_eV": -3.9, "lower_mark_eV": -6.1, "upper_mark_eV": -1.1}, "S 3p": {"electrons_per_atom": 4.5, "centre_eV": -4.43, "lower_mark_eV": -6.2, "upper_mark_eV": -1.2}}, "states_at_the_fermi_level_per_eV_per_atom": 0.61, "mean_states_per_eV_per_atom_in_ranges_from_the_fermi_level": {"−1.5 to 0 eV": 1.12, "−0.3 to 0 eV": 0.87, "0 to 0.3 eV": 0.35, "0 to 1.5 eV": 0.22}, "shares_at_the_fermi_level_percent": {"Ni 3d": 56, "Se 4p": 18, "S 3p": 12, "Ta 5d": 11, "the rest": 3}, "states_at_the_fermi_level_per_eV_per_atom_of_its_element": {"Ni 3d": 1.02, "Ta 5d": 0.39, "Se 4p": 0.32, "S 3p": 0.46}}, "structure": {"cell": {"a": 6.834, "b": 3.541, "c": 9.487, "beta": 104.05}, "sites": [["Ni", "2e", 0.0614, 0.25, 0.4315], ["Ni", "2e", 0.5879, 0.25, 0.0856], ["Ta", "2e", 0.2176, 0.25, 0.7084], ["Se", "2e", 0.7119, 0.25, 0.4901], ["Se", "2e", 0.9572, 0.25, 0.1683], ["S", "2e", 0.5563, 0.25, 0.8417]], "relaxed_in": "r²SCAN+rVV10", "starting_structure": "a calculated one, made by putting other elements into a structure from the Materials Project or the Crystallography Open Database and relaxing it with the learned potential PET-OMat"}, "ground_state": {"method": "r²SCAN+rVV10", "program": "our DFT code", "energy_above_hull_meV_per_atom": 42, "magnetic_order": "none"}, "notes_on_the_results": {"notes": ["Part of Ta 5d lies far down, among the s bands, which pull its lower mark down to −8.8 eV, so that isn't given as a value.", "Within 1.5 eV of the Fermi level the density of states, per eV and atom and averaged over about 0.1 eV, is highest (1.57) at −1.15 eV. It stays above half of that from −2.33 to −0.08 eV, which reaches beyond those 1.5 eV. Within 1.5 eV of the Fermi level it is lowest (0.096) at +0.75 eV."]}, "run_times": {"this_property": ["Our DFT code, r²SCAN+rVV10 single point with density of states (12 atoms, 240 k-points, 1,330-point k-mesh for the density of states): 39 s on 16 vCPUs (AMD EPYC)."]}}